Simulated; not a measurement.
{"formula": "Sc11Ni4Zn9", "space_group": "Cmmm", "property": "electric field gradients and quadrupole couplings", "method": {"name": "r²SCAN", "program": "our DFT code", "known_error": "In our tests on 74 crystals, 83 quadrupole couplings of various elements lay typically 10% from the measured ones, and within 25% four times in five, though small ones can be far off."}, "notes": ["The gradients are for atoms at rest. Vzz is the tensor's principal value of largest size. A coupling is the size of eQVzz/h, for the isotope's tabulated quadrupole moment Q (Stone, IAEA, INDC(NDS)-0833, 2021). A site's number counts its element's sites in the structure's order.", "The gradient at Ni is less sure than the known error says. In our repeats of gradients over 0.3 × 10²¹ V/m² that passed our other checks, our DFT code's and VASP's sizes differed by over a quarter at 17 of 48 sites of Ni and 12 of 44 of Ir, against 4% of all others."], "caution": "Some of these results are doubtful; see the notes after them.", "structure": {"cell": {"a": 13.132, "b": 19.696, "c": 3.21}, "sites": [["Sc", "2a", 0, 0, 0], ["Sc", "4g", 0.3022, 0, 0], ["Sc", "4i", 0, 0.1638, 0], ["Sc", "4i", 0, 0.3699, 0], ["Sc", "8p", 0.2427, 0.1705, 0], ["Ni", "8q", 0.1514, 0.3994, 0.5], ["Zn", "2c", 0.5, 0, 0.5], ["Zn", "8q", 0.1025, 0.2652, 0.5], ["Zn", "8q", 0.1463, 0.0701, 0.5]], "relaxed_in": "r²SCAN", "starting_structure": "a calculated one from the Alexandria database"}, "values": {"sites": {"Sc1": {"Vzz_1e21_V_per_m2": 2.33, "asymmetry": 0.18, "Vzz_axis": "along b", "isotope": "45Sc", "quadrupole_coupling_size_MHz": 12.4, "highest_NQR_line_MHz": 2.65}, "Sc2": {"Vzz_1e21_V_per_m2": 2.39, "asymmetry": 0.39, "Vzz_axis": "along a", "isotope": "45Sc", "quadrupole_coupling_size_MHz": 12.7, "highest_NQR_line_MHz": 2.69}, "Sc3": {"Vzz_1e21_V_per_m2": -0.69, "asymmetry": 0.59, "Vzz_axis": "along b (towards a neighbouring Sc)", "isotope": "45Sc", "quadrupole_coupling_size_MHz": 3.65, "highest_NQR_line_MHz": 0.753}, "Sc4": {"Vzz_1e21_V_per_m2": 2.54, "asymmetry": 0.24, "Vzz_axis": "along b", "isotope": "45Sc", "quadrupole_coupling_size_MHz": 13.5, "highest_NQR_line_MHz": 2.87}, "Sc5": {"Vzz_1e21_V_per_m2": 1.25, "asymmetry": 0.34, "Vzz_axis": "at 89° to its shortest bond (to Ni)", "isotope": "45Sc", "quadrupole_coupling_size_MHz": 6.64, "highest_NQR_line_MHz": 1.41}, "Ni": {"Vzz_1e21_V_per_m2": 7.24, "asymmetry": 0.62, "isotope": "61Ni", "quadrupole_coupling_size_MHz": 28.4, "highest_NQR_line_MHz": 15.1}, "Zn1": {"Vzz_1e21_V_per_m2": 6.33, "asymmetry": 0.01, "isotope": "67Zn", "quadrupole_coupling_size_MHz": 18.7, "highest_NQR_line_MHz": 5.6}, "Zn2": {"Vzz_1e21_V_per_m2": 4.06, "asymmetry": 0.61, "isotope": "67Zn", "quadrupole_coupling_size_MHz": 12.0, "highest_NQR_line_MHz": 3.38}, "Zn3": {"Vzz_1e21_V_per_m2": 3.28, "asymmetry": 0.81, "isotope": "67Zn", "quadrupole_coupling_size_MHz": 9.68, "highest_NQR_line_MHz": 2.64}}}, "ground_state": {"method": "r²SCAN", "program": "our DFT code", "energy_above_hull_meV_per_atom": 5, "magnetic_order": "none"}, "notes_on_the_results": {"notes": ["At Ni, Zn1, Zn2 and Zn3, a coarser mesh of k-points may change the gradient by up to a quarter, or by 0.04 × 10²¹ V/m² where it is small.", "Where the asymmetry is near 1, Vzz's sign and axis say little."]}, "run_times": {"this_property": ["Our DFT code, r²SCAN single point with electric field gradients, 2 runs (24 atoms): 25 s (216 k-points) and 51 s (480 k-points) on 16 vCPUs (AMD EPYC)."]}}